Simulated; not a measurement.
{"formula": "Ba2Pd4SnSb3", "space_group": "P-4m2", "property": "electric field gradients and quadrupole couplings", "method": {"name": "r²SCAN", "program": "our DFT code", "known_error": "In our tests on 74 crystals, 83 quadrupole couplings of various elements lay typically 10% from the measured ones, and within 25% four times in five, though small ones can be far off."}, "notes": ["The gradients are for atoms at rest. Vzz is the tensor's principal value of largest size. A coupling is the size of eQVzz/h, for the isotope's tabulated quadrupole moment Q (Stone, IAEA, INDC(NDS)-0833, 2021). A site's number counts its element's sites in the structure's order.", "Spin–orbit coupling is left out, which can move the gradients at and beside Sn and Sb. In our tests it moved some heavy elements' by next to nothing, and Bi's in Bi₂Se₃ by over half."], "caution": "Some of these results are doubtful; see the notes after them.", "structure": {"cell": {"a": 4.74, "c": 10.882}, "sites": [["Ba", "2g", 0, 0.5, 0.2438], ["Pd", "1a", 0, 0, 0], ["Pd", "1b", 0.5, 0.5, 0], ["Pd", "2g", 0, 0.5, 0.6259], ["Sn", "1c", 0.5, 0.5, 0.5], ["Sb", "1d", 0, 0, 0.5], ["Sb", "2g", 0, 0.5, 0.8769]], "relaxed_in": "r²SCAN", "starting_structure": "a calculated one from the Alexandria database"}, "values": {"sites": {"Ba": {"Vzz_1e21_V_per_m2": 2.22, "asymmetry": 0.85, "isotope": "137Ba", "quadrupole_coupling_size_MHz": 12.7, "highest_NQR_line_MHz": 7.06}, "Pd1": {"Vzz_1e21_V_per_m2": 2.0, "asymmetry": 0.0, "isotope": "105Pd", "quadrupole_coupling_size_MHz": 31.9, "highest_NQR_line_MHz": 9.57}, "Pd2": {"Vzz_1e21_V_per_m2": 1.4, "asymmetry": 0.0, "isotope": "105Pd", "quadrupole_coupling_size_MHz": 22.3, "highest_NQR_line_MHz": 6.7}, "Pd3": {"Vzz_1e21_V_per_m2": 2.2, "asymmetry": 0.34, "isotope": "105Pd", "quadrupole_coupling_size_MHz": 35.2, "highest_NQR_line_MHz": 10.3}, "Sn": {"Vzz_1e21_V_per_m2": -18.4, "asymmetry": 0.0}, "Sb1": {"Vzz_1e21_V_per_m2": -19.4, "asymmetry": 0.0, "Vzz_axis": "along c", "isotope": "121Sb", "quadrupole_coupling_size_MHz": 255, "highest_NQR_line_MHz": 76.6}, "Sb2": {"Vzz_1e21_V_per_m2": 5.09, "asymmetry": 0.56, "Vzz_axis": "along c (towards a neighbouring Pd)", "isotope": "121Sb", "quadrupole_coupling_size_MHz": 66.9, "highest_NQR_line_MHz": 19.0}}}, "ground_state": {"method": "r²SCAN", "program": "our DFT code", "energy_above_hull_meV_per_atom": 0, "magnetic_order": "none"}, "notes_on_the_results": {"notes": ["By Löwdin's projections, Sb1's p orbital along the axis of Vzz holds 1.27 electrons, and the two across it 1.06 each on average; Sb2's p orbital along the axis of Vzz holds 1.14 electrons, and the two across it 1.19 each on average. These counts move charge from anions to cations, so they compare only between sites with like neighbours, and to about 0.03 electron. In our tests such counts followed large changes of a gradient, but not always those of about 10%.", "The gradient at Pd1, Pd2 and Pd3 is what is left of large parts that cancel. In our repeats of gradients over 0.3 × 10²¹ V/m² that passed our other checks, our DFT code's and VASP's sizes differed by over a quarter at 3 of 36 sites of Pd and 12 of 55 of Pt.", "At Ba, Pd1, Pd2, Pd3 and Sn, a coarser mesh of k-points may change the gradient by up to a quarter, or by 0.04 × 10²¹ V/m² where it is small.", "Where the asymmetry is near 1, Vzz's sign and axis say little."]}, "run_times": {"this_property": ["Our DFT code, r²SCAN single point with electric field gradients, 2 runs (10 atoms): 19 s (768 k-points) and 32 s (1,620 k-points) on 16 vCPUs (AMD EPYC).", "Our DFT code, r²SCAN single point (10 atoms, 384 k-points): 54 s on 4 vCPUs (AMD EPYC).", "Together these used 17 vCPU-minutes."]}}